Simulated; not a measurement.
{"formula": "ScFeRh2Sb2", "space_group": "Pmn2_1", "property": "Mössbauer parameters", "of": {"nucleus": "121Sb"}, "method": {"name": "r²SCAN", "program": "dft", "known_error": "In our tests its isomer shifts missed 16 measured ones by 0.5 mm/s on average, and its quadrupole couplings missed 83 measured ones of various elements, three of them Sb's, by 10% in the median."}, "notes": ["The parameters are for atoms at rest. Velocities are for the γ ray of 37.13 keV. The coupling is eQVzz, for the ground level's tabulated quadrupole moment Q of −543 mb (Stone, IAEA, INDC(NDS)-0833, 2021). A site's number counts its element's sites in the structure's order.", "The hyperfine field rests on the calculated magnetic order, leaves out its orbital and dipolar parts, and isn't given as a value. At Sb in Pd₂MnSb it was 15% too large (Phys. Rev. C 13, OSTI 7362589).", "The isomer shift is against InSb, from the density at the nucleus by a straight line that is fitted to the measured shifts of 16 sites. In our tests that line put InSb itself at +0.47 mm/s, and not at zero. How well it ranks similar crystals hasn't been tested.", "Spin–orbit coupling is left out, which can move the gradients at and beside Sb. In our tests it moved some heavy elements' by next to nothing, and Bi's in Bi₂Se₃ by over half.", "The gradients are those of the magnetic state, whose order, uneven filling of the orbitals or slight distortion can give a site a gradient or an asymmetry that the structure's symmetry forbids.", "Where the asymmetry is near 1, the signs and Vzz's axis say little.", "The remaining notes are on the crystal's structure and ground state.", "r²SCAN puts the magnetic metals Cr, Fe and Co too low in energy beside many of their compounds, so one that has been made can seem unstable, most of all where that element is among its competing phases.", "r²SCAN can give a metal moments that are too large, or that the real one lacks, and can choose the wrong order."], "values": {"sites": {"Sb1": {"isomer_shift_mm_per_s": 2.03, "quadrupole_coupling_mm_per_s": -2.6, "Vzz_1e21_V_per_m2": 5.92, "asymmetry": 0.25, "Vzz_axis": "along b", "contact_hyperfine_field_T": null}, "Sb2": {"isomer_shift_mm_per_s": 1.94, "quadrupole_coupling_mm_per_s": -2.19, "Vzz_1e21_V_per_m2": 5.0, "asymmetry": 0.82, "Vzz_axis": "at 25° to its shortest bond (to Rh)", "contact_hyperfine_field_T": null}}, "mean_isomer_shift_mm_per_s": 1.99}, "structure": {"cell": {"a": 4.394, "b": 8.581, "c": 6.176}, "sites": [["Sc", "2a", 0, 0.1244, 0], ["Fe", "2a", 0, 0.621, 0.0096], ["Rh", "2a", 0, 0.387, 0.2695], ["Rh", "2a", 0, 0.8598, 0.2467], ["Sb", "2a", 0, 0.1263, 0.4985], ["Sb", "2a", 0, 0.6262, 0.5295]], "relaxed_in": "r²SCAN", "starting_structure": "a calculated one from the Open Quantum Materials Database"}, "ground_state": {"method": "r²SCAN", "program": "dft", "energy_above_hull_meV_per_atom": 48, "magnetic_order": "ferromagnetic"}, "notes_on_the_results": {"notes": ["At Sb1 the calculation gives a contact hyperfine field of +11.7 T, counted as positive along the crystal's net spin moment.", "At Sb2 the calculation gives a contact hyperfine field of +27.3 T, counted as positive along the crystal's net spin moment.", "By Löwdin's projections, Sb1's valence shell holds 1.57 s and 3.72 p electrons, of which the p orbital along the axis of Vzz holds 1.20 electrons, and the two across it 1.26 each on average; Sb2's valence shell holds 1.59 s and 3.66 p electrons, of which the p orbital along the axis of Vzz holds 1.20 electrons, and the two across it 1.23 each on average. These counts move charge from anions to cations, so they compare only between sites with like neighbours, and to about 0.03 electron. In our tests an imbalance of under 0.2 electron followed the gradient poorly. In a few test crystals an s electron was worth about −19 mm/s of shift, and a p electron +1."]}, "run_times": {"this_property": ["r²SCAN single point with electric field gradients, 2 runs (12 atoms, spin-polarised): 2.0 min (360 k-points) and 3.4 min (864 k-points) on 16 vCPUs (Intel Xeon).", "r²SCAN single point (12 atoms, 384 k-points, spin-polarised): 2.5 min on 16 vCPUs (Intel Xeon).", "Together these used 2.1 vCPU-hours."]}}